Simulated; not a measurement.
{"formula": "Hf2CoPd", "space_group": "C2/m", "property": "magnetocrystalline anisotropy and orbital moments", "method": {"name": "r²SCAN with spin–orbit coupling, in the projected form, by second variation, summed by tetrahedra", "program": "dft", "known_error": "On 20 ferromagnetic metals in our tests, given their measured structures and orders, it had the measured easy direction for 16 and the anisotropy constant within a factor of two for 10, but another order can reverse its sign. r²SCAN has no unique form for spins that can tilt. On 60 random magnets with small cells, in the DFT code but with smearing, older PAW data and coarser k-meshes, the spin–orbit part in its multicollinear form, which we trust less, differed from the projected form's by a median of 21%, and had the other sign for 6. In the projected form, second variation came within 10% of self-consistent runs for 56 of the 58 of those that had both."}, "notes": ["In the calculated order, spins are opposed in all of the Co–Co pairs at 2.73 Å and in none at 3.17 Å. The real crystal's pattern can be another.", "With so heavy an element, second variation can be a third off a self-consistent result.", "The anisotropy is for 0 K, and includes the dipolar energy. We haven't tested the orbital moments against measurements.", "An element's sites are numbered as they come in the structure.", "The remaining notes are on the crystal's structure and ground state.", "r²SCAN puts the magnetic metals Cr, Fe and Co too low in energy beside many of their compounds, so one that has been made can seem unstable, most of all where that element is among its competing phases.", "r²SCAN can give a metal moments that are too large, or that the real one lacks, and can choose the wrong order."], "values": {"anisotropy_constant_MJ_per_m3": 0.22, "anisotropy_energy_meV_per_magnetic_atom": 0.093, "easy_axis": "[0.65 0 1]", "hard_axis": "[3 0 −4]", "direction_is_clear_of_the_k_point_error": true, "orbital_moments_μB": {"spins along [0.65 0 1]": {"Hf1": -0.007, "Hf2": 0.0, "Co": 0.04}, "spins along b": {"Hf1": -0.004, "Hf2": 0.002, "Co": 0.035}}}, "structure": {"cell": {"a": 13.02, "b": 3.167, "c": 8.647, "beta": 130.12}, "sites": [["Hf", "4i", 0.1332, 0, 0.2408], ["Hf", "4i", 0.1485, 0, 0.7891], ["Co", "4i", 0.4124, 0, 0.0367], ["Pd", "4i", 0.4097, 0, 0.5387]], "relaxed_in": "r²SCAN", "starting_structure": "a calculated one from the Open Quantum Materials Database"}, "ground_state": {"method": "r²SCAN", "program": "dft", "energy_above_hull_meV_per_atom": 18, "magnetic_order": "antiferromagnetic"}, "notes_on_the_results": {"notes": ["Spin–orbit coupling is added to the collinear state by second variation. In r²SCAN the spin moments within atomic spheres are Hf1 ±0.04, Co ±0.80 μB.", "The easiest direction is [0.65 0 1]. Spins along b cost 0.093 meV per magnetic atom more, and along [3 0 −4], the hardest, 0.159. The barrier between the first two is K = 0.218 MJ/m³, to within about 0.059 from the k-points and how they are summed.", "In meV per magnetic atom, the energy along b less that along [0.65 0 1] is made of +0.081 from spin–orbit coupling in second variation with smearing, +0.014 from removing the smearing and −0.002 from the dipolar fields between the atoms (without a sample's shape). Half the change in each element's spin–orbit energy is Hf +0.107, Co −0.015, Pd −0.033. That splits what two elements cause together equally between them, and would add up to the first part if second order were exact.", "Orbital moments are means over a site's atoms, projected on orthogonalised (Löwdin) atomic orbitals, in second variation, and positive where parallel to the atom's spin.", "The dipolar part is summed over the spin density of the run without spin–orbit coupling. It leaves out each atom's field on itself, taking an atom to be all the points that lie nearest to it. With touching spheres as the atoms, it would be −0.001 meV per magnetic atom, in place of −0.002.", "In its projected form, r²SCAN sees the spin density only along the direction that is being tested, so a tilt of the spins away from that direction has no exchange field.", "The finest k-mesh has 10,125 points. The directions' energies are summed on it by tetrahedra, which have no smearing but converge more slowly with the k-mesh. The density, the spin and orbital moments and the elements' shares have a Gaussian smearing of 0.1 eV. The PAW data and the cutoff, of 561 eV, are the defaults of the DFT code."]}, "run_times": {"this_property": ["r²SCAN single point (8 atoms, 375 k-points, spin-polarised): 81 s on 8 vCPUs (Intel Xeon).", "NumPy and SciPy, dipolar sum over the spin density: 3 s on 8 vCPUs (Intel Xeon).", "r²SCAN single point with force-theorem magnetic anisotropy, continued from the converged state, 2 runs (8 atoms, 375 k-points, spin-polarised): 9.8 min (3,000-point k-mesh for the non-self-consistent bands) and 30 min (10,125-point k-mesh for the non-self-consistent bands) on 8 vCPUs (Intel Xeon).", "Together these used 5.5 vCPU-hours."]}}